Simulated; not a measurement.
{"formula": "CaBiRuO6", "space_group": "P-31c", "property": "band gap and magnetic moments under pressure", "method": {"name": "r²SCAN, from cells of slightly less and more volume with the shape and atoms relaxed, at 0 K", "program": "dft", "known_error": "In our tests of r²SCAN on nine mostly stiff crystals without moments, the gap's dE/d ln V was on average 1.0 eV from the measured one and its dE/dP 7 meV per GPa, though a soft crystal's error per GPa can be many times that, and those tests say nothing of a magnet's slopes."}, "notes": ["The slopes leave out spin–orbit coupling, which can change them.", "The remaining notes are on the crystal's structure and ground state.", "The magnetic orders were compared without spin–orbit coupling, which is strong on Ru, and can change which is lowest.", "r²SCAN can choose the wrong magnetic order, or give one to a crystal that really has none."], "caution": "Some of these results are doubtful; see the notes after them.", "structure": {"cell": {"a": 5.375, "c": 9.853}, "sites": [["Ca", "2b", 0, 0, 0], ["Bi", "2c", "1/3", "2/3", 0.25], ["Ru", "2d", "2/3", "1/3", 0.25], ["O", "12i", 0.0256, 0.3763, 0.6392]], "relaxed_in": "r²SCAN", "starting_structure": "a calculated one from the Alexandria database"}, "values": {"gap_slope_with_pressure_meV_per_GPa": -5.7, "gap_slope_with_log_volume_eV": 0.5, "least_direct_gap_slope_with_log_volume_eV": 0.37, "log_moment_slope_with_log_volume": 0.11, "hydrostatic_bulk_modulus_GPa": 87.4}, "ground_state": {"method": "r²SCAN", "program": "dft", "energy_above_hull_meV_per_atom": 30, "band_gap_eV": 0.79, "band_gap_with_spin_orbit_eV": 0.8, "magnetic_order": "antiferromagnetic"}, "notes_on_the_results": {"notes": ["With 2% less and more volume (steps of 0.02 in ln V), and the shape and atoms relaxed, in the same magnetic order, the pressure changes by +1.83 and −1.67 GPa, which is a bulk modulus of 87.4 GPa. Each 1% of volume changes a by 0.12% and c by 0.76%.", "The r²SCAN gap changes by −11 meV when squeezed and by +9 meV when stretched, so dE/d ln V is 0.50 eV and dE/dP is −5.7 meV per GPa.", "The least direct gap changes by −9 meV when squeezed and by +6 meV when stretched, so its dE/d ln V is 0.37 eV and its dE/dP is −4.2 meV per GPa.", "The integral of the spin density's size, which is 0.31 μB per atom, changes by −0.23% when squeezed and by +0.21% when stretched, so d ln m/d ln V is 0.11.", "A slope of under 1 eV in the volume is within the method's error, so even its sign is unsure.", "The remaining notes are on the crystal's structure and ground state.", "A non-collinear magnetic order, of which none was calculated, is likely to be lower.", "Without a U, the gap in r²SCAN of a compound with moments on an open d shell can be several times too narrow."]}, "run_times": {"this_property": ["r²SCAN relaxation in a fixed cell, 7 runs (36 atoms, 90 k-points, spin-polarised): from 42 s (3 steps) to 86 s (5 steps) on 16 vCPUs (AMD EPYC), summing to 7.4 min.", "r²SCAN single point with band energies, 3 runs (36 atoms, 90 k-points, spin-polarised): from 67 s to 88 s (both of those: bands at 64 k-points) on 16 vCPUs (AMD EPYC), summing to 3.8 min.", "Together these used 3.0 vCPU-hours."]}}